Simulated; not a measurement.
{"formula": "Ti3Co2In", "space_group": "P4/mmm", "property": "magnetic moments under pressure", "method": {"name": "r²SCAN, from cells of slightly less and more volume with the shape and atoms relaxed, at 0 K", "program": "dft", "known_error": "In our tests of r²SCAN on three strongly magnetic metals, the net moment's fall with pressure was within 12% of the measured one in two of them, but three times too small in YFe₂, and in 29 crystals whose d ln m/d ln V was 1 or more, another meta-GGA found no magnetic order in half, and typically differed by a factor of two in the rest."}, "notes": ["The remaining notes are on the crystal's structure and ground state.", "r²SCAN puts the magnetic metals Cr, Fe and Co too low in energy beside many of their compounds, so one that has been made can seem unstable, most of all where that element is among its competing phases.", "r²SCAN can give a metal moments that are too large, or that the real one lacks, and can choose the wrong order."], "caution": "The crystal's structure or ground state is in some doubt; see the notes after the results.", "structure": {"cell": {"a": 2.941, "c": 10.574}, "sites": [["Ti", "1a", 0, 0, 0], ["Ti", "2g", 0, 0, 0.2884], ["Co", "2h", 0.5, 0.5, 0.1393], ["In", "1d", 0.5, 0.5, 0.5]], "relaxed_in": "r²SCAN", "starting_structure": "a guess, made by putting other elements into a known structure and scaling its cell"}, "values": {"log_moment_slope_with_log_volume": 1.63, "hydrostatic_bulk_modulus_GPa": 130}, "ground_state": {"method": "r²SCAN", "program": "dft", "energy_above_hull_meV_per_atom": 42, "magnetic_order": "antiferromagnetic", "kind_of_order_is_decided_in_this_method": false}, "notes_on_the_results": {"notes": ["With 2% less and more volume (steps of 0.02 in ln V), and the shape and atoms relaxed, in the same magnetic order, the pressure changes by +2.72 and −2.48 GPa, which is a bulk modulus of 130 GPa. Each 1% of volume changes a by 0.33% and c by 0.33%.", "The integral of the spin density's size, which is 0.68 μB per atom, changes by −3.26% when squeezed and by +3.26% when stretched, so d ln m/d ln V is 1.63.", "The remaining notes are on the crystal's structure and ground state.", "The magnetic order is undecided, since the lowest states are too close to rank with confidence."]}, "run_times": {"this_property": ["r²SCAN relaxation in a fixed cell, 7 runs (12 atoms, 576 k-points, spin-polarised): from 10 s (1 step) to 23 s (3 steps) on 16 vCPUs (AMD EPYC), summing to 1.8 min."]}}